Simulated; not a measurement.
{"title": "Selective deposition: binding and first reactions of MoO₂(acac)₂ [bis(acetylacetonato)dioxomolybdenum] on bare W(110)", "notation": "A star marks what is bound to the surface. acac is acetylacetonato.", "series": [{"series": "Selective deposition: MoO₂(acac)₂ [bis(acetylacetonato)dioxomolybdenum] on each surface", "what_changes": "the surface"}, {"series": "Selective deposition: each precursor on bare W(110)", "what_changes": "the precursor"}], "method": {"slab": "The slab was cut from the bulk crystal, with 4 atomic layers. The lowest 2 are held at the bulk's places. Its pattern was then repeated in a wider cell. For this record DFT relaxed all but the 42 held atoms of the slab's 84 (W₈₄), in a periodic cell of 12.94 by 12.94 Å at 118° (1.48 nm²) that is 30 Å high.", "dft": "Plane-wave PAW DFT, with a cutoff of 540 eV (around which the plane waves fade out), a 3×3 mesh of k-points shifted from Γ by 0.5 and 0.5 of a step, Gaussian smearing of 0.2 eV and a dipole correction. Each gas is one molecule in a box, at the same cutoff. Structures were converged on r²SCAN+rVV10's own forces, to 0.03 eV/Å unless a doubt says otherwise, by our optimiser, in which a learned potential only chooses the next point. Each energy is then a single point with a search for lower electronic states, magnetic ones included. The values in optB88-vdW, rev-vdW-DF2 and RPBE are such single points on r²SCAN+rVV10's structures, and not those methods' own minima or saddles. RPBE has no dispersion term, so can put a state that dispersion binds, as it does a large adsorbed molecule, far too high.", "search_for_poses": "Poses of the whole molecule were proposed by the learned potential PET-MAD-S 1.6.0 and another learned potential, from 240 starts and by brief heating. DFT relaxed 7 of the lowest. The bound state is the lowest that stayed whole, of those and of the reactions' own starts, and a lower one may exist.", "search_for_reactions": "The sorts of reaction were chosen by rule, from the molecule's groups and the face's sites. Each was searched with the potential PET-MAD (PET-MAD-S 1.6, learned from r²SCAN without spin), with D3(BJ) added, from many docked starts at a few sites of each kind and from the lowest poses, by climbing from half-made bonds and by driving them. DFT followed the likeliest paths of the likeliest sorts, going by their tops and by how firmly their products are held. A product is its own path's, and a lower one may lie at another site. A saddle has a negative curvature in DFT, and was followed down on both sides. No barrier was searched for between the gas, the bound state and a path's own start. A lower path, or another reaction altogether, may exist.", "warnings": "The optimiser's points go through the program's interface for dynamics, which can warn of a trajectory's energy whenever the search jumps to an unrelated structure. A real change of electronic state at a given structure shows against its single point, and is then listed as a doubt.", "states": "All of these are r²SCAN+rVV10's, unless a key names another method. An atom's number is its place in the cell, and a bonded neighbour is any atom within about 1.3 times the sum of the covalent radii, which at a saddle can be a mere contact. Energies count from the surface before the step, with any arriving gas far away. An imaginary wavenumber is from DFT's curvature along a direction that the optimiser's model gave, so its size is a lower limit. Atoms' moments are Hirshfeld's. Where a molecule has no bound empty level, its LUMO is a state of its box. A d band's centre is taken from 10 eV below the Fermi level to 5 eV above. The dipole is the whole cell's, and is positive where its positive end is on top. Lists of vibrations hold the other atoms still, and so can give a smaller imaginary one. Positions are those of the molecule and the atoms that hold it, with the vacuum along +z."}, "known_errors": ["This method's transition states missed our check against measurements: r²SCAN+rVV10 put 18 of 19, mostly of small molecules on silicon and metals, lower against the gas than experiments do, and was off by 0.38 eV on average (76% of their mean size, or 3.7 decades in a rate at 250 °C), and rev-vdW-DF2 by 0.30 eV (59%). A second check judged r²SCAN+rVV10's mean errors by pass marks that we fixed beforehand. Its measurements are mostly of small molecules, and its desorptions mostly of weakly bound ones, near 200 K. The 55 free-energy barriers to desorption from metals were 22% off, mostly too high, which passes, but is no better than guessing one value for all (rev-vdW-DF2 was 30% off, mostly too low, and misses). Without Au and Ag r²SCAN+rVV10's error is 32%, which would miss. The 31 on bare oxides and graphite were 18% off, which passes (rev-vdW-DF2 was 29% off, and misses). The 20 prefactors of desorption were 1.5 decades off, mostly too high, which only just passes, but is no better than guessing one value for all. The 16 free-energy barriers to a first reaction on metals were 26% off, mostly too low, which misses (rev-vdW-DF2 was 26% off, mostly too low, and misses). The 14 free-energy barriers to a layer's decomposition on metals were 51% off, mostly too high, which misses, and is no better than guessing one value for all (rev-vdW-DF2 was 50% off, and misses). The worst was four times too high, in a perfect layer that left its fragments no free site, and 3 more layers gave no value. The 10 chances that a precursor reacts at a collision were 4.2 decades off, too high in 8, which misses, and is no better than guessing one value for all (rev-vdW-DF2 was 4.0 decades off, too high in 8, and misses). About half of those references are our estimates from the dose that saturates a face, whereas the calculation is for its best site. The 12 chances that H₂ or CH₄ reacts at a collision with a metal were 1.6 decades off, too high in 12, which passes (rev-vdW-DF2 was 1.0 decades off, too high in 10, and passes). The 43 full layers' densities were 27% off, which misses. On metals the outcome was right for 42 of 43 molecules that react on heating, and 18 of 27 that leave whole, which misses. Another 5 of its slowest cases hadn't ended. No rate was checked for a precursor of Mo, Ru or Hf, on a native oxide, or for any precursor on a layer.", "In r²SCAN+rVV10, 39 bound states moved by 0.02 eV on average (1% of the binding), and by 0.2 eV at most. The tops of 34 fastest reactions moved by 0.11 eV (11% of the barrier): four were lower by 0.1 to 0.5 eV, and three were higher, the worst by 0.8 and 1.2 eV. Once a slower reaction's top fell by 0.5 eV, which made it the fastest. Both searches share their potentials and their rules for sites, so they can miss the same path.", "Outside the rates, energies are electronic ones, extrapolated to no smearing, with no zero-point, thermal or entropy terms and no spin–orbit coupling. They hold for this slab and coverage, and the slab's size wasn't varied for this case.", "The face is one ideal slab, without steps, defects or impurities other than any that its description names, and it carries one such molecule in each cell.", "These are calculated steps on ideal slabs, and no forecast of whether or where a film grows, even where the methods agree. A rule that we built on such steps called 22 of 50 published cases of selective deposition rightly (44%), where always saying “no selectivity” gets 25."], "binding": {"value": {"quantity": "adsorption energy, which is negative where it binds. With its sign turned it's the barrier to desorption, if none lies in the way of adsorption", "eV": {"r²SCAN+rVV10": -6.31, "optB88-vdW": -5.24, "rev-vdW-DF2": -5.32, "RPBE": -2.19}, "agreement": "The slab's 3 methods with dispersion agree on the sign, and span 1.07 eV, or 17% of r²SCAN+rVV10's value. RPBE, without dispersion, has the same sign as r²SCAN+rVV10."}, "relaxed_poses_above_the_lowest_in_r²SCAN+rVV10_eV": "0.00 (it reacted), 0.34, 0.35, 0.49 (it reacted), 0.61 (it reacted), 0.78, 0.99. These are the relaxations' own energies, before any search for a lower magnetic state.", "held_by": "7 bonds between its O and the face's W, 3 bonds between its Mo and the face's W and 4 bonds between its C and the face's W", "shortest_distances_Å": {"its O to the face's W": 2.01, "its Mo to the face's W": 2.82, "its C to the face's W": 2.33}, "its_most_stretched_bond": "Mo–O, by 24%", "states": {"the surface alone": {"bonded_neighbours_Å": {"W65": "10 W at 2.68 to 3.16", "W84": "10 W at 2.68 to 3.16"}, "bader_charges_e": {"W65": -0.06, "W84": -0.06}, "work_function_eV": 4.99, "d_band_centres_from_the_fermi_level_eV": {"W65": -0.19, "W84": -0.19}, "dipole_e_Å": 0.07}, "the free molecule": {"bonded_neighbours_Å": {"Mo85": "O86 1.69, O87 1.69, O94 2.01, O108 2.01, O104 2.22, O90 2.22", "O86": "Mo85 1.69", "O87": "Mo85 1.69"}, "bader_charges_e": {"Mo85": 2.76, "O86": -0.8, "O87": -0.8}, "homo_lumo_gap_eV": {"r²SCAN+rVV10": 3.36}}, "the bound molecule": {"bonded_neighbours_Å": {"W65": "O87 2.04, 10 W at 2.71 to 3.17", "W84": "O86 2.01, 10 W at 2.66 to 3.20", "Mo85": "O104 2.04, O108 2.05, O94 2.06, O86 2.06, O90 2.06, O87 2.11, W69 2.82, W64 3.04, W68 3.12", "O86": "W84 2.01, W68 2.06, W64 2.30, Mo85 2.06", "O87": "W65 2.04, W64 2.09, W69 2.30, Mo85 2.11"}, "bader_charges_e": {"W65": 0.31, "W84": 0.31, "Mo85": 1.98, "O86": -1.21, "O87": -1.21, "sum over the atoms from the gas": -2.5}, "moments_muB": {"cell": 1.75, "W65": -0.02, "W84": -0.01, "Mo85": 1.39, "O86": 0.04, "O87": 0.06}, "work_function_eV": 3.68, "dipole_e_Å": 1.15}}, "vibrations": {"method": "r²SCAN+rVV10, harmonic, with imaginary wavenumbers written as negative", "moving_atoms": "C10H14MoO6", "zero_point_energy_less_the_reactants_eV": -0.07, "wavenumbers_per_cm": [3202, 3140, 3137, 3134, 3128, 3121, 3093, 3078, 3073, 3036, 3028, 3006, 2959, 2405, 1558, 1554, 1535, 1491, 1473, 1464, 1462, 1450, 1448, 1443, 1426, 1403, 1393, 1380, 1375, 1371, 1335, 1302, 1226, 1204, 1179, 1078, 1047, 1044, 1040, 1034, 1024, 1024, 1015, 974, 960, 957, 924, 843, 797, 733, 681, 668, 655, 634, 596, 588, 575, 557, 546, 537, 472, 453, 449, 441, 424, 419, 386, 322, 319, 309, 286, 279, 272, 256, 252, 250, 230, 206, 180, 173, 168, 156, 126, 118, 113, 110, 101, 91, 81, 75, 49, 35, 19]}, "positions_Å": "W64 2.22 3.78 12.68; W65 2.15 6.57 12.71; W68 5.01 2.20 12.69; W69 4.86 4.98 12.77; W73 7.53 3.28 12.80; W74 7.40 6.00 12.71; W84 2.45 1.01 12.65; Mo85 3.98 3.78 15.17; O86 3.37 2.24 13.93; O87 2.94 5.21 14.02; C88 3.20 6.75 18.22; C89 2.93 5.54 17.40; O90 3.95 5.10 16.75; C91 1.66 4.96 17.36; C92 1.37 3.77 16.71; C93 0.01 3.16 16.78; O94 2.22 3.12 16.00; H95 3.48 7.57 17.56; H96 4.05 6.57 18.89; H97 2.33 7.05 18.81; H98 0.87 5.43 17.94; H99 0.09 2.08 16.93; H100 -0.61 3.61 17.56; H101 -0.47 3.30 15.81; C102 7.32 1.28 16.30; C103 6.61 2.49 15.77; O104 5.34 2.51 15.99; C105 7.35 3.48 15.11; C106 6.89 4.82 14.69; C107 7.64 5.99 15.28; O108 5.51 5.08 14.78; H109 6.87 0.38 15.86; H110 8.38 1.29 16.07; H111 7.17 1.21 17.38; H112 8.42 3.43 15.33; H113 8.63 5.72 15.63; H114 7.81 6.88 14.57; H115 7.04 6.44 16.07"}, "reactions": [{"sort": "scission of one of its C–H bonds", "equation": "MoO₂(acac)₂ → C₁₀H₁₃MoO₆* + H*, by C–H scission", "reacting_bonds": {"where_the_path's_search_began": "at a C bonded to one C and three H, with the molecule's H brought to a W atom bonded to ten W, and its C to a W atom bonded to ten W", "bonds_to_break": ["C93–H99"], "pairs_that_the_search_drew_together": ["H99–W69", "C93–W68"]}, "outcome": "One saddle was found on the path.", "values": [{"quantity": "barrier, from the bound molecule to the highest saddle", "eV": {"r²SCAN+rVV10": 0.0, "optB88-vdW": 0.06, "rev-vdW-DF2": -0.1, "RPBE": 0.15}, "agreement": "The slab's 3 methods with dispersion disagree on the sign, and span 0.16 eV."}, {"quantity": "energy of the highest saddle, from the reactants apart", "eV": {"r²SCAN+rVV10": -6.31, "optB88-vdW": -5.18, "rev-vdW-DF2": -5.42, "RPBE": -2.04}, "agreement": "The slab's 3 methods with dispersion agree on the sign, and span 1.13 eV, or 18% of r²SCAN+rVV10's value. RPBE, without dispersion, has the same sign as r²SCAN+rVV10."}, {"quantity": "largest rise to a saddle on the path itself", "eV": {"r²SCAN+rVV10": 0.27, "optB88-vdW": 0.33, "rev-vdW-DF2": 0.27, "RPBE": 0.31}, "agreement": "The slab's 3 methods with dispersion span 0.06 eV, or 22% of r²SCAN+rVV10's value."}, {"quantity": "reaction energy with all the products on the surface, from the reactants apart", "eV": {"r²SCAN+rVV10": -7.36, "optB88-vdW": -6.18, "rev-vdW-DF2": -6.38, "RPBE": -2.96}, "agreement": "The slab's 3 methods with dispersion agree on the sign, and span 1.18 eV, or 16% of r²SCAN+rVV10's value. RPBE, without dispersion, has the same sign as r²SCAN+rVV10."}], "states": [{"state": "the path's start", "is": "a minimum", "energy_eV": -6.57, "lengths_Å": {"C93–H99": 1.13, "H99–W69": 3.1, "C93–W68": 2.77}, "bonded_neighbours_Å": {"W68": "H99 2.15, 10 W at 2.68 to 3.15", "W69": "10 W at 2.64 to 3.23", "C93": "H101 1.09, H100 1.09, H99 1.13, C92 1.50", "H99": "C93 1.13, W68 2.15"}, "bader_charges_e": {"W68": 0.07, "W69": -0.06, "C93": -0.01, "H99": -0.04, "sum over the atoms from the gas": -2.74}, "moments_muB": {"cell": 0.7, "W68": 0.0, "W69": -0.01, "C93": 0.0, "H99": 0.0}, "work_function_eV": 3.53, "dipole_e_Å": 1.27, "other_bonds_since_the_reactants": "W64–Mo85, W64–C92, W64–O94, W65–Mo85, W65–O86, W68–H99, W77–O87, W80–C88 and 11 more formed"}, {"state": "the saddle", "is": "a saddle", "energy_eV": -6.31, "lengths_Å": {"C93–H99": 1.45, "H99–W69": 2.94, "C93–W68": 2.41}, "imaginary_wavenumber_per_cm": 1073, "bonded_neighbours_Å": {"W68": "H99 1.82, C93 2.41, 10 W at 2.73 to 3.16", "W69": "10 W at 2.63 to 3.22", "C93": "H101 1.09, H100 1.09, C92 1.47, W68 2.41", "H99": "W68 1.82"}, "bader_charges_e": {"W68": 0.23, "W69": -0.03, "C93": -0.15, "H99": -0.12, "sum over the atoms from the gas": -2.94}, "moments_muB": {"cell": 0.7, "W68": 0.0, "W69": -0.01, "C93": 0.0, "H99": 0.0}, "work_function_eV": 3.55, "dipole_e_Å": 1.25, "other_bonds_since_the_reactants": "W64–Mo85, W64–C92, W64–O94, W65–Mo85, W65–O86, W77–O87, W80–C88, W80–C89 and 9 more formed"}, {"state": "the path's end", "is": "a minimum", "energy_eV": -7.36, "lengths_Å": {"C93–H99": 2.58, "H99–W69": 3.75, "C93–W68": 2.25}, "bonded_neighbours_Å": {"W68": "H99 2.02, C93 2.25, 10 W at 2.76 to 3.19", "W69": "10 W at 2.64 to 3.24", "C93": "H100 1.09, H101 1.09, C92 1.45, W68 2.25", "H99": "W73 1.91, W72 2.00, W68 2.02"}, "bader_charges_e": {"W68": 0.43, "W69": -0.04, "C93": -0.25, "H99": -0.49, "sum over the atoms from the gas": -3.41}, "moments_muB": {"cell": 0.7, "W68": 0.0, "W69": -0.01, "C93": 0.0, "H99": 0.0}, "work_function_eV": 3.64, "dipole_e_Å": 1.18, "other_bonds_since_the_reactants": "W64–Mo85, W64–O94, W65–Mo85, W65–O86, W68–H99, W72–H99, W73–H99, W77–O87 and 12 more formed"}], "vibrations_at_its_top": {"method": "r²SCAN+rVV10, harmonic, with imaginary wavenumbers written as negative", "moving_atoms": "C10H14MoO6", "zero_point_energy_less_the_reactants_eV": -0.22, "wavenumbers_per_cm": [3202, 3161, 3139, 3139, 3135, 3132, 3097, 3076, 3051, 3041, 3032, 2990, 2387, 1820, 1575, 1571, 1553, 1474, 1463, 1463, 1452, 1432, 1415, 1412, 1393, 1378, 1373, 1337, 1298, 1279, 1214, 1203, 1188, 1120, 1091, 1087, 1056, 1048, 1041, 1031, 1027, 965, 960, 957, 865, 861, 838, 788, 712, 691, 674, 666, 658, 589, 582, 552, 549, 539, 512, 497, 456, 453, 443, 419, 407, 401, 384, 375, 317, 312, 296, 287, 278, 269, 265, 255, 248, 240, 227, 208, 188, 169, 167, 141, 122, 112, 111, 106, 85, 48, 39, 32, -1072]}, "positions_Å": {"the saddle": "W64 2.38 3.82 12.63; W65 2.09 6.56 13.04; W68 5.02 2.17 12.72; W69 4.86 4.97 12.59; W77 -2.87 4.35 12.70; W80 0.01 -0.01 12.71; W81 -0.18 2.71 12.80; W82 -0.38 5.58 12.58; W84 2.51 1.04 12.75; Mo85 0.78 4.53 14.85; O86 2.00 6.20 14.83; O87 -1.14 4.22 13.93; C88 0.21 0.07 15.33; C89 0.95 1.25 14.76; O90 0.20 2.41 14.87; C91 2.39 1.26 14.97; C92 3.23 2.40 14.72; C93 4.65 2.41 15.09; O94 2.67 3.66 14.66; H95 -0.52 -0.49 14.64; H96 -0.47 0.43 16.11; H97 0.89 -0.69 15.71; H98 2.83 0.44 15.52; H99 5.80 2.74 14.26; H100 4.89 3.28 15.70; H101 4.97 1.49 15.57; C102 2.22 4.98 18.97; C103 1.38 5.27 17.76; O104 1.44 4.38 16.84; C105 0.60 6.42 17.70; C106 -0.37 6.63 16.72; C107 -1.32 7.78 16.80; O108 -0.56 5.87 15.71; H109 1.94 4.01 19.37; H110 3.26 4.92 18.67; H111 2.11 5.74 19.74; H112 0.65 7.12 18.52; H113 -1.23 8.32 17.74; H114 -1.11 8.46 15.97; H115 -2.34 7.43 16.66", "the path's end": "W64 2.38 3.82 12.65; W65 2.09 6.55 13.05; W68 5.01 2.18 12.78; W69 4.86 4.95 12.61; W72 7.71 0.51 12.65; W73 7.59 3.29 12.64; W77 -2.87 4.35 12.69; W80 0.00 -0.01 12.71; W81 -0.20 2.71 12.80; W82 -0.38 5.58 12.58; W84 2.50 1.04 12.74; Mo85 0.73 4.54 14.86; O86 1.97 6.20 14.84; O87 -1.16 4.24 13.92; C88 0.12 0.07 15.31; C89 0.87 1.25 14.75; O90 0.14 2.42 14.87; C91 2.31 1.26 14.97; C92 3.14 2.40 14.81; C93 4.58 2.38 14.98; O94 2.59 3.65 14.69; H95 -0.57 -0.52 14.61; H96 -0.59 0.42 16.05; H97 0.80 -0.68 15.72; H98 2.75 0.41 15.48; H99 6.78 1.93 13.71; H100 4.96 3.30 15.43; H101 4.94 1.49 15.49; C102 2.17 5.00 18.97; C103 1.33 5.29 17.76; O104 1.38 4.39 16.85; C105 0.55 6.44 17.70; C106 -0.42 6.65 16.72; C107 -1.37 7.80 16.80; O108 -0.60 5.88 15.71; H109 1.89 4.03 19.38; H110 3.21 4.93 18.66; H111 2.06 5.76 19.74; H112 0.61 7.14 18.52; H113 -1.28 8.34 17.74; H114 -1.16 8.47 15.96; H115 -2.39 7.44 16.66"}}, {"sort": "scission of its Mo–O bond", "equation": "MoO₂(acac)₂ → MoO(acac)₂* + O*", "reacting_bonds": {"where_the_path's_search_began": "with only the ligand brought to a W atom bonded to ten W", "bonds_to_break": ["Mo85–O86"], "pairs_that_the_search_drew_together": ["O86–W84"]}, "outcome": "One saddle was found on the path. The product has a lower form, which a learned potential found and DFT relaxed, and the way to it wasn't calculated. The reaction energy is that form's.", "values": [{"quantity": "barrier, from the bound molecule to the highest saddle", "eV": {"r²SCAN+rVV10": 0.05, "optB88-vdW": -0.21, "rev-vdW-DF2": -0.18, "RPBE": 0.03}, "agreement": "The slab's 3 methods with dispersion disagree on the sign, and span 0.26 eV, about a value near zero."}, {"quantity": "energy of the highest saddle, from the reactants apart", "eV": {"r²SCAN+rVV10": -6.26, "optB88-vdW": -5.46, "rev-vdW-DF2": -5.5, "RPBE": -2.16}, "agreement": "The slab's 3 methods with dispersion agree on the sign, and span 0.80 eV, or 13% of r²SCAN+rVV10's value. RPBE, without dispersion, has the same sign as r²SCAN+rVV10."}, {"quantity": "largest rise to a saddle on the path itself", "eV": {"r²SCAN+rVV10": 0.12, "optB88-vdW": 0.06, "rev-vdW-DF2": 0.07, "RPBE": 0.1}, "agreement": "The slab's 3 methods with dispersion span 0.06 eV, or 50% of r²SCAN+rVV10's value."}, {"quantity": "reaction energy with all the products on the surface, from the reactants apart", "eV": {"r²SCAN+rVV10": -7.15, "optB88-vdW": -6.03, "rev-vdW-DF2": -6.2, "RPBE": -2.55}, "agreement": "The slab's 3 methods with dispersion agree on the sign, and span 1.12 eV, or 16% of r²SCAN+rVV10's value. RPBE, without dispersion, has the same sign as r²SCAN+rVV10."}], "states": [{"state": "the saddle", "is": "a saddle", "energy_eV": -6.26, "lengths_Å": {"O86–W84": 2.03}, "imaginary_wavenumber_per_cm": 25, "bonded_neighbours_Å": {"W84": "O86 2.03, 10 W at 2.65 to 3.17", "Mo85": "O90 2.00, O104 2.01, O108 2.03, O94 2.16, O87 2.30, W67 2.60, W83 2.70, W66 3.38", "O86": "W84 2.03, W80 2.03, W83 2.12"}, "bader_charges_e": {"W84": 0.32, "Mo85": 1.59, "O86": -1.18, "sum over the atoms from the gas": -2.97}, "work_function_eV": 3.7, "dipole_e_Å": 1.13, "other_bonds_since_the_reactants": "W66–Mo85, W66–O87, W67–Mo85, W67–O94, W68–O94, W71–C91, W72–C91, W72–C92 and 5 more formed, and Mo85–O87 parted"}, {"state": "the settled product", "bonded_neighbours_Å": {"W84": "10 W at 2.66 to 3.17", "Mo85": "O104 2.02, O94 2.02, O108 2.04, O87 2.05, O90 2.14, W83 2.73, W67 2.78, W66 3.04", "O86": "W79 1.99, W80 2.07, W83 2.10"}, "bader_charges_e": {"W84": -0.01, "Mo85": 1.61, "O86": -1.18}, "moments_muB": {"cell": 0.81, "W84": 0.01, "Mo85": 0.67, "O86": 0.0}, "work_function_eV": 3.5, "dipole_e_Å": 1.3}]}, {"sort": "scission of its Mo–acac bond", "equation": "MoO₂(acac)₂ → MoO₂(acac)* + acac*", "reacting_bonds": {"where_the_path's_search_began": "with the molecule's Mo brought to a W atom bonded to ten W, and its O to a W atom bonded to ten W", "bonds_to_break": ["Mo85–O90", "Mo85–O94"], "pairs_that_the_search_drew_together": ["Mo85–W64", "O94–W65"]}, "outcome": "One saddle was found on the path. The product has a lower form, which a learned potential found and DFT relaxed, and the way to it wasn't calculated. The reaction energy is that form's.", "values": [{"quantity": "barrier, from the bound molecule to the highest saddle", "eV": {"r²SCAN+rVV10": 0.82, "optB88-vdW": 0.44, "rev-vdW-DF2": 0.56, "RPBE": 0.48}, "agreement": "The slab's 3 methods with dispersion span 0.38 eV, or 46% of r²SCAN+rVV10's value."}, {"quantity": "energy of the highest saddle, from the reactants apart", "eV": {"r²SCAN+rVV10": -5.49, "optB88-vdW": -4.8, "rev-vdW-DF2": -4.77, "RPBE": -1.71}, "agreement": "The slab's 3 methods with dispersion agree on the sign, and span 0.72 eV, or 13% of r²SCAN+rVV10's value. RPBE, without dispersion, has the same sign as r²SCAN+rVV10."}, {"quantity": "reaction energy with all the products on the surface, from the reactants apart", "eV": {"r²SCAN+rVV10": -6.48, "optB88-vdW": -5.59, "rev-vdW-DF2": -5.64, "RPBE": -2.34}, "agreement": "The slab's 3 methods with dispersion agree on the sign, and span 0.89 eV, or 14% of r²SCAN+rVV10's value. RPBE, without dispersion, has the same sign as r²SCAN+rVV10."}], "states": [{"state": "the saddle", "is": "a saddle", "energy_eV": -5.49, "lengths_Å": {"Mo85–O90": 2.6, "Mo85–O94": 4.1, "Mo85–W64": 2.78, "O94–W65": 3.6}, "imaginary_wavenumber_per_cm": 105, "bonded_neighbours_Å": {"W64": "O86 2.16, O87 2.20, 10 W at 2.71 to 3.28, Mo85 2.78", "W65": "O86 2.11, Mo85 2.56, 10 W at 2.67 to 3.23", "Mo85": "O104 2.05, O108 2.08, O86 2.10, O87 2.17, W65 2.56, W69 2.70, W64 2.78, W70 3.10", "O90": "C89 1.29, W70 2.09", "O94": "C92 1.32, W71 2.10, W75 2.23"}, "bader_charges_e": {"W64": 0.51, "W65": 0.28, "Mo85": 1.32, "O90": -1.26, "O94": -1.28, "sum over the atoms from the gas": -2.64}, "work_function_eV": 3.42, "dipole_e_Å": 1.36, "other_bonds_since_the_reactants": "W64–O86, W64–O87, W65–O86, W68–O87, W69–Mo85, W69–O87, W70–Mo85, W70–O90 and 3 more formed"}, {"state": "the settled product", "bonded_neighbours_Å": {"W64": "O86 2.19, Mo85 2.61, 10 W at 2.67 to 3.21", "W65": "O86 2.07, 10 W at 2.62 to 3.24, Mo85 2.75", "Mo85": "O87 2.01, O104 2.06, O108 2.09, O86 2.11, W69 2.61, W64 2.61, W65 2.75, W70 3.43", "O90": "C89 1.39, W70 2.11, W79 2.25, W75 2.25", "O94": "C92 1.52, W71 2.14, W72 2.14, W75 2.43"}, "bader_charges_e": {"W64": 0.3, "W65": 0.28, "Mo85": 1.28, "O90": -1.26, "O94": -1.1}, "work_function_eV": 3.63, "dipole_e_Å": 1.19}]}], "rates": {"about": "Rates are by transition-state theory, from each named method's energies on r²SCAN+rVV10's structures, with a value for each temperature. The spread is the range of the methods' logarithms. rev-vdW-DF2 and optB88-vdW are close kin, so their agreement shows little. Gases are ideal, with their translation, rigid rotation, symmetry number and spin. Calculated vibrations are r²SCAN+rVV10's harmonic ones, of the whole molecule and of the surface's light atoms that it engages. A small imaginary one counts as real, and any under 50 cm⁻¹ is raised to that. Estimated vibrations come from a rule of ours, which turns a gas's rigid motions into soft vibrations and is fitted to calculated ones, so their prefactors are only typical ones. On 919 calculated states, most of them outside that fit, it misses the free energy's thermal part by 12% on average (about 13-fold in a rate at 280 °C), and by far more with bulky ligands, so it's shifted to match a like calculated state where there is one. Every site is taken to cover 0.2 nm², to match the calculated one, to ignore its neighbours and to trap each molecule that strikes it while it's empty. Desorption follows from that by detailed balance. “At once” marks a constant over kT/h, about 10¹³ s⁻¹, where this theory fails and no spread is given. A reaction's rate is how fast an unreacted site is converted for good, if that were its only reaction. A product can fall back until its by-product leaves, or until a further step uses it up, which is assumed to take a second. Only the time that a site spends unreacted is counted, so a rate can exceed that step's. An H atom that splits off an arriving molecule on a metal is assumed not to return. The rate includes the wait for a molecule, so it can't exceed the collisions, and methods that all reach that limit may still differ on the barrier. Tunnelling, other conformers and a weakly bound molecule's free gliding are left out, so the spread isn't the whole error. These are single steps on an ideal face, and not rates of growth.", "celsius": [150, 250, 350, 450], "gas_pressure_Pa": 10, "log10_collisions_with_a_site_per_second": [4.2, 4.1, 4.1, 4.0], "the_whole_molecule": {"vibrations": "calculated", "entropy_of_adsorption_J_per_mol_K_at_250_C_and_1_bar": -267, "desorption": {"log10_prefactor_per_second_at_250_C": 21.8, "arrhenius_activation_energy_eV_at_250_C": {"r²SCAN+rVV10": 6.33, "rev-vdW-DF2": 5.35, "optB88-vdW": 5.27}, "log10_rate_constant_per_second": {"r²SCAN+rVV10": [-53.7, -39.2, -29.4, -22.4], "rev-vdW-DF2": [-41.9, -29.7, -21.5, -15.5], "optB88-vdW": [-41.0, -28.9, -20.8, -15.0], "spread": [12.7, 10.3, 8.6, 7.4]}}, "log10_share_of_sites_taken_if_it_did_not_react": {"r²SCAN+rVV10": [0.0, 0.0, 0.0, 0.0], "rev-vdW-DF2": [0.0, 0.0, 0.0, 0.0], "optB88-vdW": [0.0, 0.0, 0.0, 0.0], "spread": [0.0, 0.0, 0.0, 0.0]}}, "reactions": [{"equation": "MoO₂(acac)₂ → C₁₀H₁₃MoO₆* + H*, by C–H scission", "vibrations": "calculated", "over_its_transition_state_from_the_bound_molecule": {"log10_rate_constant_per_second": {"r²SCAN+rVV10": ["at once", "at once", 13.1, 13.0], "rev-vdW-DF2": ["at once", "at once", "at once", "at once"], "optB88-vdW": [12.9, 12.7, 12.6, 12.5]}}, "log10_reverse_rate_constant_per_second": {"r²SCAN+rVV10": [1.0, 3.4, 5.1, 6.3], "rev-vdW-DF2": [2.1, 4.3, 5.8, 6.9], "optB88-vdW": [1.7, 4.0, 5.6, 6.7], "spread": [1.1, 0.9, 0.7, 0.6]}, "log10_chance_that_a_colliding_molecule_reacts_before_it_leaves": {"r²SCAN+rVV10": [0.0, 0.0, 0.0, 0.0], "rev-vdW-DF2": [0.0, 0.0, 0.0, 0.0], "optB88-vdW": [0.0, 0.0, 0.0, 0.0], "spread": [0.0, 0.0, 0.0, 0.0]}, "log10_rate_per_site_per_second_if_it_were_the_only_reaction": {"r²SCAN+rVV10": [4.2, 4.1, 4.1, 4.0], "rev-vdW-DF2": [4.2, 4.1, 4.1, 4.0], "optB88-vdW": [4.2, 4.1, 4.1, 4.0], "spread": [0.0, 0.0, 0.0, 0.0]}}, {"equation": "MoO₂(acac)₂ → MoO(acac)₂* + O*", "vibrations": "calculated and estimated", "over_its_transition_state_from_the_bound_molecule": {"log10_prefactor_per_second_at_250_C": 12.4, "log10_rate_constant_per_second": {"r²SCAN+rVV10": [11.6, 11.8, 11.9, 11.9], "rev-vdW-DF2": ["at once", "at once", "at once", "at once"], "optB88-vdW": ["at once", "at once", "at once", "at once"]}}, "log10_rate_per_site_per_second_if_it_were_the_only_reaction": {"r²SCAN+rVV10": [4.2, 4.1, 4.1, 4.0], "rev-vdW-DF2": [4.2, 4.1, 4.1, 4.0], "optB88-vdW": [4.2, 4.1, 4.1, 3.9], "spread": [0.0, 0.0, 0.0, 0.1]}}, {"equation": "MoO₂(acac)₂ → MoO₂(acac)* + acac*", "note": "By r²SCAN+rVV10 at 150 °C its product mostly falls back, so its rate rests on the assumed further step, and would be higher if that is quicker, as when its parts move apart on the metal or one of them desorbs.", "vibrations": "calculated and estimated", "over_its_transition_state_from_the_bound_molecule": {"log10_prefactor_per_second_at_250_C": 12.0, "log10_rate_constant_per_second": {"r²SCAN+rVV10": [3.2, 4.9, 6.0, 6.9], "rev-vdW-DF2": [6.4, 7.4, 8.2, 8.7], "optB88-vdW": [7.8, 8.6, 9.1, 9.5], "spread": [4.6, 3.7, 3.1, 2.6]}}, "log10_rate_per_site_per_second_if_it_were_the_only_reaction": {"r²SCAN+rVV10": [1.5, 0.9, 0.5, 0.2], "rev-vdW-DF2": [3.2, 2.3, 1.7, 1.3], "optB88-vdW": [3.5, 2.6, 1.9, 1.5], "spread": [2.0, 1.7, 1.4, 1.3]}}]}, "run_times": ["placing of the adsorbate's starts, by geometry alone: 6 s on 4 vCPUs (Intel Xeon).", "relaxations with a learned potential, and not DFT, 2 runs (115 atoms): 2 to 46 s each on one shared H100.", "anneals by molecular dynamics, and relaxations with a learned potential, and not DFT, 4 runs (115 atoms): 39 to 69 s each on one shared H100.", "search for poses with the learned potential PET-MAD-S 1.6.0 and D3 (115 atoms): 1,495 s on 16 vCPUs (AMD EPYC).", "r²SCAN+rVV10 relaxation, with the learned potential PET-MAD choosing the steps, 9 runs (84 to 115 atoms): 105 to 3,888 s each on 32 vCPUs (AMD EPYC, Intel Xeon).", "r²SCAN+rVV10 single point, with a search for lower electronic states, 12 runs (84 to 115 atoms): 584 to 5,126 s each on 32 vCPUs (AMD EPYC, Intel Xeon).", "r²SCAN+rVV10 relaxation of a molecule in the DFT code, with the learned potential PET-MAD choosing the steps (31 atoms): 45 s on 16 vCPUs (AMD EPYC).", "r²SCAN+rVV10 single point of a molecule in the DFT code, with a search for lower electronic states (31 atoms): 78 s on 16 vCPUs (AMD EPYC).", "r²SCAN+rVV10 relaxation, with the learned potential PET-MAD choosing the steps, 3 runs (115 atoms): 799 to 1,411 s each on 60 vCPUs (AMD EPYC, Intel Xeon).", "r²SCAN+rVV10 single point, with a search for lower electronic states, 6 runs (115 atoms): 652 to 1,898 s each on 60 vCPUs (AMD EPYC, Intel Xeon).", "search for the step's paths with the learned potential PET-MAD and D3(BJ), 3 runs (115 atoms): 1,973 to 6,722 s each on 32 vCPUs (Intel Xeon).", "r²SCAN+rVV10 search for saddles and their ends in the DFT code, with the learned potential PET-MAD choosing the steps, 3 runs (115 atoms): 3,811 to 10,349 s each on 32 vCPUs (AMD EPYC, Intel Xeon).", "r²SCAN+rVV10 search for saddles and their ends in the DFT code, with the learned potential PET-MAD choosing the steps (115 atoms): 19,391 s on 60 vCPUs (Intel Xeon).", "rev-vdW-DF2 single point of a molecule in the DFT code, with a search for lower electronic states (31 atoms): 27 s on 16 vCPUs (AMD EPYC).", "optB88-vdW single point of a molecule in the DFT code, with a search for lower electronic states (31 atoms): 25 s on 16 vCPUs (AMD EPYC).", "RPBE single point of a molecule in the DFT code, with a search for lower electronic states (31 atoms): 47 s on 16 vCPUs (Intel Xeon).", "rev-vdW-DF2 single point, with a search for lower electronic states, 2 runs (84 to 115 atoms): 445 to 2,413 s each on 32 vCPUs (Intel Xeon).", "optB88-vdW single point, with a search for lower electronic states, 2 runs (84 to 115 atoms): 397 to 3,850 s each on 32 vCPUs (AMD EPYC, Intel Xeon).", "RPBE single point, with a search for lower electronic states, 2 runs (84 to 115 atoms): 384 to 1,262 s each on 32 vCPUs (Intel Xeon).", "rev-vdW-DF2 single points on 3 structures in the DFT code, with a search for lower electronic states, 2 runs (115 atoms): 1,205 to 3,117 s each on 60 vCPUs (AMD EPYC, Intel Xeon).", "optB88-vdW single points on 3 structures in the DFT code, with a search for lower electronic states, 2 runs (115 atoms): 1,281 to 2,630 s each on 60 vCPUs (Intel Xeon).", "RPBE single points on 3 structures in the DFT code, with a search for lower electronic states, 2 runs (115 atoms): 2,580 to 4,815 s each on 60 vCPUs (Intel Xeon).", "rev-vdW-DF2 single point, with a search for lower electronic states, 2 runs (115 atoms): 835 to 1,026 s each on 60 vCPUs (AMD EPYC, Intel Xeon).", "optB88-vdW single point, with a search for lower electronic states, 2 runs (115 atoms): 695 to 1,248 s each on 60 vCPUs (AMD EPYC, Intel Xeon).", "RPBE single point, with a search for lower electronic states, 2 runs (115 atoms): 422 to 706 s each on 60 vCPUs (AMD EPYC).", "rev-vdW-DF2 single points on 3 structures in the DFT code, with a search for lower electronic states (115 atoms): 1,600 s on 32 vCPUs (Intel Xeon).", "optB88-vdW single points on 3 structures in the DFT code, with a search for lower electronic states (115 atoms): 5,429 s on 32 vCPUs (Intel Xeon).", "RPBE single points on 3 structures in the DFT code, with a search for lower electronic states (115 atoms): 1,300 s on 32 vCPUs (AMD EPYC).", "r²SCAN+rVV10 force constants by finite differences in the DFT code, 21 runs (115 atoms): 2,119 to 10,443 s each on 60 vCPUs (AMD EPYC, Intel Xeon).", "r²SCAN+rVV10 force constants by finite differences in the DFT code (31 atoms): 1,610 s on 16 vCPUs (AMD EPYC).", "r²SCAN+rVV10 force constants by finite differences in the DFT code, 7 runs (115 atoms): 1,591 to 4,104 s each on 32 vCPUs (AMD EPYC, Intel Xeon)."]}